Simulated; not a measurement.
{"formula": "La5MgSn3", "space_group": "P6_3/mcm", "property": "magnetic ground state among collinear orders", "method": {"name": "r²SCAN", "program": "dft", "known_error": "On metals with no moment on V to Ni or in an f shell in our tests, it told rightly whether a magnet has a net moment or is an antiferromagnet in 4 of 7, gave moments to 7 of 18 that have no magnetic order, and made weak magnets' moments several times too large. Its competing phases and elements may have used any of our builds. Put on one zero, their energies agreed within 0.13 meV per atom in nine of ten, but about one magnetic run in fifty ended in another state."}, "notes": ["The moments are spins alone, and a site's is that within a sphere whose radius is about 0.4 of its atom's shortest bond.", "A label such as La1 counts that element's sites, in the structure's order.", "The values with spin–orbit coupling rest on a further run, with no atom moved and the spins started along c. All the others leave it out.", "The polarisation is averaged over about 0.1 eV.", "r²SCAN can give a metal moments that are too large, or that the real one lacks, and can choose the wrong order."], "caution": "Some of these results are doubtful; see the notes after them.", "structure": {"cell": {"a": 9.832, "c": 6.861}, "sites": [["La", "4d", "1/3", "2/3", 0], ["La", "6g", 0.2986, 0, 0.25], ["Mg", "2b", 0, 0, 0], ["Sn", "6g", 0.6395, 0, 0.25]], "relaxed_in": "r²SCAN", "starting_structure": "a calculated one from the Alexandria database"}, "values": {"magnetic_order": "ferromagnetic", "kind_of_order_is_decided_in_this_method": true, "net_moment_μB_per_formula_unit": 2.83, "magnetisation_T": 0.11, "site_moments_μB": {"La1": 0.52, "La2": 0.16, "Sn": -0.07}, "spin_polarisation_at_fermi_level_percent": 47, "with_spin_orbit": {"sizes_of_spin_moments_μB": {"La": {"from": 0.16, "to": 0.53}}, "net_spin_moment_μB_per_formula_unit": 2.87}, "without_it_on_the_same_k_points": {"sizes_of_spin_moments_μB": {"La": {"from": 0.16, "to": 0.53}}, "net_spin_moment_μB_per_formula_unit": 2.88}, "list_of_orders": [{"order": "parallel spins", "energy_meV_per_magnetic_atom": 0}, {"order": "spins opposed in none of the La1–La1 pairs at 3.43 Å and 1/3 at 5.68 Å", "energy_meV_per_magnetic_atom": 33}, {"order": "spins opposed in half of the La1–La1 pairs at 3.43 Å and none at 5.68 Å (0.3 μB on La)", "energy_meV_per_magnetic_atom": 47}, {"order": "spins opposed in none of the La1–La1 pairs at 3.43 Å and 2/3 at 5.68 Å (0.4 μB on La)", "energy_meV_per_magnetic_atom": 58}, {"order": "spins opposed in all of the La1–La1 pairs at 3.43 Å and none at 5.68 Å (0.2 μB on La)", "energy_meV_per_magnetic_atom": 84}]}, "ground_state": {"method": "r²SCAN", "program": "dft", "energy_above_hull_meV_per_atom": 35}, "notes_on_the_results": {"notes": ["By their coarse meshes of k-points, the list's energies can be several meV off.", "This is the lowest state found from 13 collinear starts. The list's distances and energies, per magnetic atom, are from rougher runs with fewer k-points, on the structure relaxed from parallel spins. With the full k-points, and relaxed only where that promised a gain, the best other state lies 36 meV per magnetic atom higher. The list leaves out further states, from +68 up. The atoms that count as magnetic here are 2/5 of the La."]}}